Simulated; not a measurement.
{"formula": "Ba2U2O7", "space_group": "Imma", "property": "infrared spectrum", "method": {"name": "r²SCAN+U (U = 1 eV on uranium), from the harmonic vibrations at Γ and the Born charges, with those charges from Berry phases, and with the electronic permittivity in HSE06", "program": "dft", "known_error": "In our tests of r²SCAN on 200 measured infrared and Raman lines of 41 crystals, half of the frequencies were within 1.6% and nine in ten within 7%, soft ones worst, but no intensity was compared with a measurement; none of those tests was on a magnet."}, "notes": ["In our tests HSE06's electronic permittivity was 5% below the measured one in MnO, and 7 to 25% below PBEsol+U's in four oxides.", "By symmetry, the optical modes are 6Ag + 4B1g + 5B2g + 6B3g, seen in Raman spectra alone; 13B1u + 11B2u + 10B3u, seen in infrared spectra alone; and 8Au, seen in neither.", "Only a few kinds of bond are examined in naming a mode's motion, so it may also stretch others.", "The lines are at their harmonic, transverse frequencies. Stability away from Γ wasn't calculated. Intensities are areas, averaged over directions and for a mole of the formula as it's written. A relative one has the largest as 100, and is null where symmetry forbids the line. Brackets give the direction of the field that is absorbed. Only the main shares of the kinetic energy are given.", "The values leave out spin–orbit coupling.", "The remaining notes are on the crystal's structure and ground state.", "The ground state's moments on uranium are the spins alone, without the orbital moments that spin–orbit coupling brings. The real moments on uranium, and their order, may be quite different, or they may vanish.", "In our tests on UO₂, CeO₂ and CeF₃, the gap in r²SCAN+U was about 1 to 3 eV too narrow (against the measured gaps in Chen and Kaltsoyannis, J. Phys. Chem. C 126, 11426, 2022; Lukens et al., Chemical Science, 2023; and Itoh et al., Journal of Luminescence, 2009).", "With spin–orbit coupling a gap in r²SCAN+U is usually too narrow, so it needn't be nearer the real one than the gap without.", "r²SCAN+U can choose the wrong magnetic order, or give one to a crystal that really has none."], "caution": "Some of these results are doubtful; see the notes after them.", "values": {"infrared_active_lines": 34, "strongest_line_cm-1": 434, "its_intensity_km_per_mol": 1916, "total_intensity_km_per_mol": 11835, "highest_polar_longitudinal_frequency_cm-1": 664, "lines": [{"frequency_cm-1": 41, "symmetry": "B1u (∥ c)", "relative_intensity": 2, "raman_active": false, "kinetic_energy": "Ba 90%"}, {"frequency_cm-1": 44, "symmetry": "B3u (∥ a)", "relative_intensity": 0, "raman_active": false, "kinetic_energy": "Ba 98%"}, {"frequency_cm-1": 59, "symmetry": "B2u (∥ b)", "relative_intensity": 3, "raman_active": false, "kinetic_energy": "Ba 82%"}, {"frequency_cm-1": 69, "symmetry": "Au", "relative_intensity": null, "raman_active": false, "kinetic_energy": "Ba 92%"}, {"frequency_cm-1": 75, "symmetry": "B2u (∥ b)", "relative_intensity": 0, "raman_active": false, "kinetic_energy": "U 52%, Ba 40%"}, {"frequency_cm-1": 75, "symmetry": "B1u (∥ c)", "relative_intensity": 3, "raman_active": false, "kinetic_energy": "Ba 76%, U 20%"}, {"frequency_cm-1": 76, "symmetry": "Au", "relative_intensity": null, "raman_active": false, "kinetic_energy": "U 58%, Ba 34%"}, {"frequency_cm-1": 76, "symmetry": "B3u (∥ a)", "relative_intensity": 0, "raman_active": false, "kinetic_energy": "Ba 58%, U 34%"}, {"frequency_cm-1": 83, "symmetry": "B2u (∥ b)", "relative_intensity": 2, "raman_active": false, "kinetic_energy": "Ba 53%, U 36%"}, {"frequency_cm-1": 86, "symmetry": "B1u (∥ c)", "relative_intensity": 5, "raman_active": false, "kinetic_energy": "U 48%, Ba 37%, O 16%"}, {"frequency_cm-1": 95, "symmetry": "B3u (∥ a)", "relative_intensity": 2, "raman_active": false, "kinetic_energy": "Ba 58%, U 39%"}, {"frequency_cm-1": 107, "symmetry": "B3u (∥ a)", "relative_intensity": 0, "raman_active": false, "kinetic_energy": "U 50%, Ba 42%"}, {"frequency_cm-1": 107, "symmetry": "B1u (∥ c)", "relative_intensity": 0, "raman_active": false, "kinetic_energy": "U 49%, Ba 41%"}, {"frequency_cm-1": 109, "symmetry": "Au", "relative_intensity": null, "raman_active": false, "kinetic_energy": "Ba 51%, U 46%"}, {"frequency_cm-1": 120, "symmetry": "B1u (∥ c)", "relative_intensity": 0, "raman_active": false, "kinetic_energy": "U 55%, Ba 35%"}, {"frequency_cm-1": 135, "symmetry": "B2u (∥ b)", "relative_intensity": 0, "raman_active": false, "kinetic_energy": "Ba 41%, U 33%, O 27%"}, {"frequency_cm-1": 136, "symmetry": "B3u (∥ a)", "relative_intensity": 4, "raman_active": false, "kinetic_energy": "U 72%, O 21%"}, {"frequency_cm-1": 138, "symmetry": "B1g", "relative_intensity": null, "raman_active": true, "kinetic_energy": "O 100%"}, {"frequency_cm-1": 143, "symmetry": "B3g", "relative_intensity": null, "raman_active": true, "kinetic_energy": "O 100%"}, {"frequency_cm-1": 146, "symmetry": "B1u (∥ c)", "relative_intensity": 3, "raman_active": false, "kinetic_energy": "Ba 71%"}, {"frequency_cm-1": 148, "symmetry": "Au", "relative_intensity": null, "raman_active": false, "kinetic_energy": "U 57%, O 22%, Ba 21%"}, {"frequency_cm-1": 154, "symmetry": "B2u (∥ b)", "relative_intensity": 7, "raman_active": false, "kinetic_energy": "U 42%, Ba 37%, O 20%"}, {"frequency_cm-1": 169, "symmetry": "B3g", "relative_intensity": null, "raman_active": true, "kinetic_energy": "O 100%"}, {"frequency_cm-1": 194, "symmetry": "B1u (∥ c)", "relative_intensity": 0, "raman_active": false, "kinetic_energy": "U 81%"}, {"frequency_cm-1": 223, "symmetry": "B2u (∥ b)", "relative_intensity": 3, "raman_active": false, "kinetic_energy": "O 87%"}, {"frequency_cm-1": 226, "symmetry": "Ag", "relative_intensity": null, "raman_active": true, "kinetic_energy": "O 100%"}, {"frequency_cm-1": 230, "symmetry": "B2g", "relative_intensity": null, "raman_active": true, "kinetic_energy": "O 100%"}, {"frequency_cm-1": 233, "symmetry": "Au", "relative_intensity": null, "raman_active": false, "kinetic_energy": "O 99%"}, {"frequency_cm-1": 243, "symmetry": "B3u (∥ a)", "relative_intensity": 21, "raman_active": false, "kinetic_energy": "O 88%"}, {"frequency_cm-1": 255, "symmetry": "B1g", "relative_intensity": null, "raman_active": true, "kinetic_energy": "O 100%"}, {"frequency_cm-1": 258, "symmetry": "B1u (∥ c)", "relative_intensity": 5, "raman_active": false, "kinetic_energy": "O 84%"}, {"frequency_cm-1": 262, "symmetry": "Ag", "relative_intensity": null, "raman_active": true, "kinetic_energy": "O 100%"}, {"frequency_cm-1": 265, "symmetry": "B2u (∥ b)", "relative_intensity": 7, "raman_active": false, "kinetic_energy": "O 80%, U 16%"}, {"frequency_cm-1": 269, "symmetry": "Au", "relative_intensity": null, "raman_active": false, "kinetic_energy": "O 97%"}, {"frequency_cm-1": 277, "symmetry": "B2g", "relative_intensity": null, "raman_active": true, "kinetic_energy": "O 100%", "motion": "stretches U–O"}, {"frequency_cm-1": 282, "symmetry": "B3u (∥ a)", "relative_intensity": 0, "raman_active": false, "kinetic_energy": "O 95%"}, {"frequency_cm-1": 287, "symmetry": "B1u (∥ c)", "relative_intensity": 4, "raman_active": false, "kinetic_energy": "O 95%"}, {"frequency_cm-1": 293, "symmetry": "B2u (∥ b)", "relative_intensity": 41, "raman_active": false, "kinetic_energy": "O 89%"}, {"frequency_cm-1": 296, "symmetry": "B1g", "relative_intensity": null, "raman_active": true, "kinetic_energy": "O 100%"}, {"frequency_cm-1": 309, "symmetry": "B3g", "relative_intensity": null, "raman_active": true, "kinetic_energy": "O 100%"}, {"frequency_cm-1": 309, "symmetry": "B2u (∥ b)", "relative_intensity": 5, "raman_active": false, "kinetic_energy": "O 77%, U 21%"}, {"frequency_cm-1": 316, "symmetry": "B2g", "relative_intensity": null, "raman_active": true, "kinetic_energy": "O 100%", "motion": "stretches U–O"}, {"frequency_cm-1": 325, "symmetry": "B1u (∥ c)", "relative_intensity": 13, "raman_active": false, "kinetic_energy": "O 87%"}, {"frequency_cm-1": 327, "symmetry": "B3u (∥ a)", "relative_intensity": 82, "raman_active": false, "kinetic_energy": "O 72%, U 27%", "motion": "stretches U–O"}, {"frequency_cm-1": 330, "symmetry": "Au", "relative_intensity": null, "raman_active": false, "kinetic_energy": "O 75%, U 24%"}, {"frequency_cm-1": 342, "symmetry": "B1g", "relative_intensity": null, "raman_active": true, "kinetic_energy": "O 100%", "motion": "stretches U–O"}, {"frequency_cm-1": 357, "symmetry": "B1u (∥ c)", "relative_intensity": 24, "raman_active": false, "kinetic_energy": "O 68%, U 30%"}, {"frequency_cm-1": 370, "symmetry": "Ag", "relative_intensity": null, "raman_active": true, "kinetic_energy": "O 100%"}, {"frequency_cm-1": 374, "symmetry": "B3g", "relative_intensity": null, "raman_active": true, "kinetic_energy": "O 100%", "motion": "stretches U–O"}, {"frequency_cm-1": 385, "symmetry": "B2g", "relative_intensity": null, "raman_active": true, "kinetic_energy": "O 100%"}, {"frequency_cm-1": 390, "symmetry": "Ag", "relative_intensity": null, "raman_active": true, "kinetic_energy": "O 100%"}, {"frequency_cm-1": 431, "symmetry": "B3g", "relative_intensity": null, "raman_active": true, "kinetic_energy": "O 100%", "motion": "stretches U–O"}, {"frequency_cm-1": 434, "symmetry": "B2u (∥ b)", "relative_intensity": 100, "raman_active": false, "kinetic_energy": "O 93%", "motion": "stretches U–O"}, {"frequency_cm-1": 443, "symmetry": "B1u (∥ c)", "relative_intensity": 98, "raman_active": false, "kinetic_energy": "O 95%", "motion": "stretches U–O"}, {"frequency_cm-1": 455, "symmetry": "B3u (∥ a)", "relative_intensity": 90, "raman_active": false, "kinetic_energy": "O 95%", "motion": "stretches U–O"}, {"frequency_cm-1": 465, "symmetry": "B2u (∥ b)", "relative_intensity": 42, "raman_active": false, "kinetic_energy": "O 89%", "motion": "stretches U–O"}, {"frequency_cm-1": 471, "symmetry": "Au", "relative_intensity": null, "raman_active": false, "kinetic_energy": "O 95%", "motion": "stretches U–O"}, {"frequency_cm-1": 472, "symmetry": "B1u (∥ c)", "relative_intensity": 44, "raman_active": false, "kinetic_energy": "O 89%", "motion": "stretches U–O"}, {"frequency_cm-1": 482, "symmetry": "B3u (∥ a)", "relative_intensity": 2, "raman_active": false, "kinetic_energy": "O 98%", "motion": "stretches U–O"}, {"frequency_cm-1": 561, "symmetry": "Ag", "relative_intensity": null, "raman_active": true, "kinetic_energy": "O 100%", "motion": "stretches U–O"}, {"frequency_cm-1": 698, "symmetry": "B3g", "relative_intensity": null, "raman_active": true, "kinetic_energy": "O 100%", "motion": "stretches U–O"}, {"frequency_cm-1": 733, "symmetry": "Ag", "relative_intensity": null, "raman_active": true, "kinetic_energy": "O 100%", "motion": "stretches U–O"}, {"frequency_cm-1": 737, "symmetry": "B2g", "relative_intensity": null, "raman_active": true, "kinetic_energy": "O 100%", "motion": "stretches U–O"}]}, "structure": {"cell": {"a": 8.188, "b": 11.339, "c": 8.224}, "sites": [["Ba", "4a", 0, 0, 0], ["Ba", "4c", 0.25, 0.25, 0.25], ["U", "4b", 0, 0, 0.5], ["U", "4d", 0.25, 0.25, 0.75], ["O", "4e", 0, 0.25, 0.8391], ["O", "8h", 0, 0.0933, 0.2844], ["O", "16j", 0.2046, 0.119, 0.567]], "relaxed_in": "r²SCAN+U (U = 1 eV on uranium)", "starting_structure": "a calculated one from the Materials Project"}, "ground_state": {"method": "r²SCAN+U", "program": "dft", "energy_above_hull_meV_per_atom": 0, "magnetic_order": "ferrimagnetic", "kind_of_order_is_decided_in_this_method": false}, "notes_on_the_results": {"notes": ["The second strongest line, at 443 cm⁻¹, is 98% as strong as the strongest, so a small error could make them change places.", "The Born charges, as means over directions and each element's atoms, are 2.83 for Ba, 5.84 for U and −2.48 for O. A line's dipole needn't follow from the mean Born charges, since their principal values run from 2.13 to 3.41 for Ba and from −4.92 to −1.09 for O.", "The remaining notes are on the crystal's structure and ground state.", "The magnetic order is undecided, since the lowest states are too close to rank with confidence. Its opposed U moments are equal, as in an antiferromagnet, and it counts as ferrimagnetic only because no symmetry relates their sites."]}, "run_times": {"this_property": ["r²SCAN+U finite-difference Γ-point phonons with their ground state (22 atoms, 48 k-points, spin-polarised): 20 min on 16 vCPUs (AMD EPYC).", "r²SCAN+U single point with Berry-phase polarisation, 22 runs (22 atoms, 4×4×4 k-mesh, spin-polarised): 73 s to 3.0 min each on 16 vCPUs (AMD EPYC), summing to 52 min.", "HSE06 single point (22 atoms, 16 k-points, spin-polarised): 3.0 min on 16 vCPUs (AMD EPYC).", "HSE06 DFPT permittivity and Born charges with their ground state (22 atoms, 16 k-points, spin-polarised): 20 min on 32 vCPUs (AMD EPYC).", "Together these used 30 vCPU-hours."]}}